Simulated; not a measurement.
{"formula": "Ti4Cr2Ge5", "space_group": "Ibam", "property": "vacancy", "of": {"defect": "Ge vacancy", "site": ["Ge", "8j", 0.0956, 0.5706, 0], "charge": 0}, "method": {"name": "r²SCAN supercell, relaxed in a fixed cell", "program": "dft", "known_error": "In 25 pure metals the vacancy's energy was 0.3 eV from the measured one on average and up to 1.1 eV off; no alloy or metallic compound was checked, and of magnetic compounds only two oxides, whose O vacancies were 0.3 and 0.9 eV too high."}, "notes": ["It is in an antiferromagnetic supercell of 88 atoms that repeats every 9.4 Å.", "In the compound the chemical potential of Ge is at most its element's, and wherever it is lower, the vacancy costs less by as much.", "An element's sites are numbered in the order in which the structure lists them.", "The remaining notes are on the crystal's structure and ground state.", "r²SCAN can give a metal moments that are too large, or that the real one lacks, and can choose the wrong order."], "structure": {"cell": {"a": 7.903, "b": 16.605, "c": 5.074}, "sites": [["Ti", "8j", 0.108, 0.1421, 0], ["Ti", "8j", 0.2406, 0.4368, 0], ["Cr", "8g", 0, 0.3076, 0.25], ["Ge", "4a", 0, 0, 0.25], ["Ge", "8j", 0.0956, 0.5706, 0], ["Ge", "8j", 0.2003, 0.7869, 0]], "relaxed_in": "r²SCAN", "starting_structure": "a calculated one from the Materials Project"}, "values": {"formation_energy_with_its_atom_put_in_its_element_eV": 1.97, "the_same_with_no_atom_moved_eV": 2.26, "element_as": "Ge (space group Fd-3m)", "change_of_net_moment_muB": 0.0}, "ground_state": {"method": "r²SCAN", "program": "dft", "energy_above_hull_meV_per_atom": 0, "magnetic_order": "antiferromagnetic"}, "notes_on_the_results": {"notes": ["Of the sites that DFT relaxed, the cheapest is Ge2.", "Relaxing moves the nearest atoms: 5 Ti by between 0.23 Å inwards and 0.05 Å outwards; 2 Cr by 0.05 Å inwards; 3 Ge by between 0.06 Å inwards and 0.05 Å outwards.", "A learned potential (PET-OMat) gave DFT its first guesses, and found no other low minimum by pushing the atoms around this vacancy. Also relaxed: Ge1, 0.36 eV higher (its largest move is Ge's 0.13 Å); Ge3, 0.61 eV higher (its largest move is Ti's 0.24 Å). That comparison is only on the relaxation's coarser k-points."]}, "run_times": {"this_property": ["The learned potential PET-OMat, relaxations of a supercell with a vacancy (87 atoms, 3 defect positions): 35 s on 16 vCPUs (Intel Xeon).", "r²SCAN relaxation in a fixed cell, 4 runs (16 k-points, spin-polarised): from 4.4 min (87 atoms, 4 steps) to 6.8 min (88 atoms, 5 steps) on 16 vCPUs (Intel Xeon), summing to 23 min.", "r²SCAN single point, 5 runs (spin-polarised): from 24 s (44 atoms, 32 k-points) to 4.2 min (87 atoms, 16 k-points) on 16 vCPUs, summing to 12 min.", "r²SCAN single point (87 atoms, 108 k-points, spin-polarised): 8.2 min on 32 vCPUs (Intel Xeon).", "Together these used 14 vCPU-hours.", "Its runs, timed or not, include those on the perfect crystal, but not any shared ones behind its element's energy."]}}